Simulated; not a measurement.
{"formula": "CsCu3O2", "space_group": "P-3m1", "property": "lattice thermal conductivity", "of": {"temperature_K": 600}, "method": {"name": "the phonons' Boltzmann equation with three-phonon, four-phonon and isotope scattering, and wave-like tunnelling between branches, on forces from r²SCAN", "program": "The DFT code, phono3py 4.13 and FourPhonon 1.3, with our own scripts for the force constants", "known_error": "In our tests near 300 K, some in PBEsol, crystals that were too anharmonic for this method or had imaginary modes came out at 0.3 to 4 times the measured value."}, "notes": ["Wavevectors q are in the reciprocal axes of the conventional cell.", "The remaining notes are on the crystal's structure and ground state.", "r²SCAN puts Cu's and Ag's filled d levels too high, so such a compound's gap is typically 0.8 to 1.5 eV too narrow, and can close."], "caution": "Some of these results are doubtful; see the notes after them.", "structure": {"cell": {"a": 5.106, "c": 5.59}, "sites": [["Cs", "1a", 0, 0, 0], ["Cu", "3f", 0.5, 0, 0.5], ["O", "2d", "1/3", "2/3", 0.3047]], "relaxed_in": "r²SCAN", "starting_structure": "a measured one from the Crystallography Open Database"}, "values": {"conductivity_W_per_m_K": null}, "ground_state": {"method": "r²SCAN", "program": "dft", "energy_above_hull_meV_per_atom": 0, "magnetic_order": "none"}, "notes_on_the_results": {"notes": ["The conductivity isn't settled, since in displacements as large as thermal motion's at 600 K the cubic forces are 33.2% of the harmonic ones, and we trust force constants of the lattice at rest only up to 30%. The fitted force constants give no imaginary phonon.", "Its phonons' widths are on average 9.2% of their frequencies, where we trust this perturbation theory only up to 8%. Without four-phonon scattering, whose calculated rates are unsure once they are so high, the mean width would be 5.6%. The solution itself came to 0.69 W/(m K), as a mean over directions. That and the figures below may be far off, and count as no values. In our tests, crystals that were too anharmonic mostly came out at 0.4 to 0.9 times their measured conductivities, but CuI at 4 times. The force constants were fitted to the forces in 124 randomly displaced supercells, with Born charges found by perturbation theory with r²SCAN.", "By direction, the solution came to 0.88 W/(m K) in the plane of a and b, and 0.31 along c.", "The heat capacity is 1.88 MJ/(m³ K). In displacements as large as classical thermal motion's, the cubic forces are 33% of the harmonic ones. The strongest bonds set that figure, which says little of a loosely held atom. Over all the modes, most of which carry little heat, the phonons' widths are on average 9.2% of their frequencies, and would be 5.6% without four-phonon scattering. Four-phonon collisions make 30% of the scattering of those that carry the heat.", "Half of the heat is carried by phonons below 60 cm⁻¹, and nine tenths below 180, in a spectrum that reaches 639 and whose widest gap runs from 242 to 457. Half is carried by free paths of over 1.3 nm, in modes that hold 7.6% of the heat capacity. Half is carried by phonons that are faster than 1.4 km/s, and half by those that live longer than 0.91 ps. These medians follow whichever modes still carry the heat, so more scattering can raise them. Those figures are of the mean over directions. In the worst one, half of the heat is carried by modes that hold 0.32% of the heat capacity, and the carriers' velocities have a median component that way of 0.98 km/s, and their lifetimes a median of 3.5 ps. In the best, those are 5.4%, 1.2 km/s and 0.79 ps.", "By frequency, in steps of 25 cm⁻¹ from zero, the shares of the heat are 23, 17, 16, 4, 3, 13, 12, 3, 3 and 0%, with 5% above 250. By branch, counted from the lowest at each wavevector, the first 6 carry 10, 16, 17, 7, 7 and 4%, and the other 12 together 39%.", "These are the 8 modes with the largest shares of the heat on this mesh of 2,197 wavevectors, each with its number of equivalent wavevectors, its frequency, speed and lifetime, and their joint share: branch 3 at q = (1/13, 0, 0), ×6, 17 cm⁻¹, 2.8 km/s, 7.9 ps, 2.5%; branch 2 at q = (0, 1/13, 1/13), ×6, 12 cm⁻¹, 1.6 km/s, 25 ps, 2.0%; branch 3 at q = (0, 0, 1/13), ×2, 11 cm⁻¹, 2.3 km/s, 29 ps, 1.7%; branch 2 at q = (1/13, 0, 0), ×6, 10 cm⁻¹, 1.6 km/s, 17 ps, 1.7%; branch 3 at q = (1/13, 0, 1/13), ×6, 20 cm⁻¹, 2.7 km/s, 6.6 ps, 1.5%; branch 1 at q = (0, 1/13, 1/13), ×6, 11 cm⁻¹, 1.5 km/s, 21 ps, 1.5%; branch 1 at q = (1/13, 0, 0), ×6, 7 cm⁻¹, 1.3 km/s, 15 ps, 1.0%; branch 2 at q = (1/13, 0, 1/13), ×6, 11 cm⁻¹, 1.5 km/s, 13 ps, 0.9%. The modes nearest Γ also stand for the longer waves that the mesh misses, so their shares, and those of the lowest frequencies, depend on the mesh. The four-phonon rates are sampled at random, so the lifetime and share of a mode that is scattered mostly that way can be far off.", "It would be 41% higher without four-phonon scattering, the same with one isotope of each element, and 6% lower by relaxation times, which treat every collision as resisting the flow. Tunnelling between modes gives 31% of it, or 0.22 W/(m K), which is left out of the shares of the heat above. Our own correction for the longest sound waves, which phono3py's mesh samples poorly, gives 4% of the conductivity. In grains of 100 nm, whose walls scatter every phonon, it is 0.66 W/(m K), or 96% as much. That includes 0.22 W/(m K) of tunnelling, which was calculated again with the walls' scattering added to the modes' widths. Of the heat in those grains, tunnelling aside, half is carried below 62 cm⁻¹ and nine tenths below 182, and the lowest three branches carry 40%. With tunnelling, the conductivity within such a grain is 0.85 W/(m K) along a, 0.85 along b and 0.28 along c. Tunnelling isn't calculated again for the mean values without four-phonon scattering and with one isotope of each element, but is held at 0.22 W/(m K).", "By the fitted force constants, the lowest optical mode at Γ is 43 cm⁻¹, moving the atoms mostly perpendicular to c, with 63% of its kinetic energy on Cs and 32% on Cu; and the lowest mode of the waves that double the cell, at A, is 30 cm⁻¹, moving the atoms mostly perpendicular to c, with 85% of its kinetic energy on Cu and 15% on O. Under 40 cm⁻¹ the fit can be off by tens of cm⁻¹, and can hide a weak instability. A mode can be low because its atoms are heavy, so these shares needn't show which atom is held most loosely.", "At 600 K its phonons are strongly damped. Heat then also shifts their frequencies, which is left out, and can change the value by a third or more.", "A separate calculation of its harmonic spectrum, by frozen waves, found no imaginary mode at its own wavevectors."]}, "run_times": {"this_property": ["Drawing of randomly displaced supercells: 1 s on 4 vCPUs (AMD EPYC).", "r²SCAN single point, 118 runs: from 9 s (18 atoms, 12 k-points) to 31 s (30 atoms, 12 k-points) on 4 vCPUs (AMD EPYC), summing to 42 min.", "r²SCAN single point, 10 runs (30 atoms): from 9 s (16 k-points) to 18 s (3×3×3 k-mesh) on 16 vCPUs (AMD EPYC), summing to 2.0 min.", "r²SCAN DFPT permittivity and Born charges with their ground state (6 atoms, 135 k-points, further k-points of its own for the field's response): 39 s on 4 vCPUs (AMD EPYC).", "phono3py and FourPhonon, phonon Boltzmann transport with three-phonon scattering and randomly sampled four-phonon processes, after a fit of force constants to given forces (6 atoms, 2,197 three-phonon q-points): 4.0 min on 16 vCPUs (AMD EPYC).", "Together these used 4.5 vCPU-hours."]}}